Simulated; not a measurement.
{"formula": "CrV2Cl6", "space_group": "P-1", "property": "magnetic ground state among collinear orders", "method": {"name": "r²SCAN+U+rVV10 (U = 1 eV on Cr and 1 eV on V)", "program": "dft", "known_error": "On oxides and halides with a U in our tests, it told rightly whether a magnet has a net moment or is an antiferromagnet in 158 of 184, missed measured ordered moments by 0.3 μB on average, and gave an order to 10 of 11 that really have none. Its competing phases and elements may have used any of our builds. Put on one zero, their energies agreed within 0.13 meV per atom in nine of ten, but about one magnetic run in fifty ended in another state."}, "notes": ["The moments are spins alone, and a site's is that within a sphere whose radius is about 0.4 of its atom's shortest bond.", "A label such as Cl3 counts that element's sites, in the structure's order.", "In our tests on five chlorides and bromides, the gap in r²SCAN with a U was up to 1.5 eV too narrow.", "With a U, an order of the d orbitals can distort a crystal far more than it really does."], "caution": "Some of these results are doubtful; see the notes after them.", "structure": {"cell": {"a": 3.603, "b": 6.855, "c": 8.444, "alpha": 75.92, "beta": 89.43, "gamma": 76.71}, "sites": [["Cr", "1a", 0, 0, 0], ["V", "2i", 0.3081, 0.3364, 0.6679], ["Cl", "2i", 0.0718, 0.9309, 0.3004], ["Cl", "2i", 0.3083, 0.3967, 0.3646], ["Cl", "2i", 0.3165, 0.2755, 0.9692]], "relaxed_in": "r²SCAN+U+rVV10 (U = 1 eV on Cr and 1 eV on V)", "starting_structure": "a calculated one from the Alexandria database"}, "values": {"magnetic_order": "antiferromagnetic", "kind_of_order_is_decided_in_this_method": true, "net_moment_μB_per_formula_unit": 0.0, "site_moments_μB": {"Cr": [3.44, -3.44], "V": [2.47, -2.47], "Cl3": [0.04, -0.04]}, "list_of_orders_from_another_structure_or_filling": [{"order": "spins opposed in all of the Cr–Cr pairs at 3.59 Å, half of the V–V pairs at 3.64 Å, all at 5.62 Å and all of the Cr–V pairs at 5.83 Å", "energy_meV_per_magnetic_atom": -16.9}, {"order": "the ground state's order (spins opposed in all of the Cr–Cr pairs at 3.59 Å, half of the V–V pairs at 3.64 Å, none at 5.62 Å and all of the Cr–V pairs at 5.83 Å)", "energy_meV_per_magnetic_atom": -16.8}, {"order": "spins opposed in all of the Cr–Cr pairs at 3.59 Å, half of the V–V pairs at 3.64 Å, none at 5.62 Å and none of the Cr–V pairs at 5.83 Å", "energy_meV_per_magnetic_atom": -16.8}, {"order": "parallel spins", "energy_meV_per_magnetic_atom": 0}, {"order": "Cr opposed to V (spins opposed in none of the Cr–Cr pairs at 3.59 Å, none of the V–V pairs at 3.64 Å, none at 5.62 Å and all of the Cr–V pairs at 5.83 Å)", "energy_meV_per_magnetic_atom": 1.0}]}, "ground_state": {"method": "r²SCAN+U+rVV10", "program": "dft", "energy_above_hull_meV_per_atom": 6}, "notes_on_the_results": {"notes": ["By their coarse meshes of k-points, the list's energies can be several meV off.", "The runs in the list of orders had another structure, spin state or filling of the orbitals than the ground state, so their energies don't measure the coupling of its spins.", "The crystal's relaxation began in space group C2/m with 9 atoms in the primitive cell, and didn't keep that symmetry.", "Spins are opposed in all of the Cr–V pairs at 3.52 Å and in all of the V–V pairs at 3.57 Å. The spins form (1 0 −1) layers 0.9 to 1.2 Å apart, three up and three down.", "This is the lowest state found from 18 collinear starts. The list's distances and energies, per Cr or V atom, are from rougher runs with fewer k-points, on the structure to which parallel spins first relaxed. With the two compared states relaxed and with the full k-points, this state lies 26 meV per Cr or V atom below parallel spins. The order that is lowest in the list ends 0.3 meV per Cr or V atom above this one. The list leaves out further states, from −16.8 up.", "Parallel spins gain 27 meV per Cr or V atom by a distortion that changes the crystal's symmetry, to which an opposed order led, and the comparison allows for that.", "The electrons with a U may settle in several states, and this is the lowest that a search found in this cell. The orbitals with a U have less symmetry than the starting structure, and the atoms were free to follow."]}}